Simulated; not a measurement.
{"material": "amorphous B₀.₅La₀.₅O₀.₉₁N₀.₃₉ on GaN", "family": "amorphous insulators on GaN and silicon carbide", "design": {"channel": "GaN", "host": "B", "guest": "La", "share": 0.5, "nitrogen": 0.3}, "what": "one periodic stack of amorphous B₀.₅La₀.₅O₀.₉₁N₀.₃₉ and GaN(0001), with two interfaces", "formula": "Ga120La25B25H18N142O51", "method": "Quenched from the melt with the learned potential PET-MAD, and partly relaxed in r²SCAN with the channel's inner planes held. The barriers use this stack's line-up, HSE06 edges for the channel, and dielectric-dependent PBE0 edges for the vibrating glass. The channel is two mirrored halves, whose backs are capped with hydrogen and face each other across a gap.", "check_against_measurements": {"summary": "Barriers for holes were compared with 18 photoemission values from three groups, mostly of simple oxides on GaN. A change of insulator within one group's values was 0.63 eV off, against 1.03 eV for predicting no change, but among the metal oxides alone it was hardly better than predicting no change. Barriers for electrons failed the same check (1.6 eV off, no better than no change), and oxynitrides, the interface's own dipole and the other properties are unchecked.", "properties": {"barrier for holes": {"bar": "missed, with an error in a change of 0.63 eV, where 0.5 was allowed and predicting no change gives 1.03", "least_change_taken_as_resolved": "0.65 eV"}}, "failed": {"barrier for electrons": "an error in a change of 1.63 eV, against a bar of 0.50 and 1.60 for predicting no change"}}, "known_limit": "Against 12 measured cases on GaN and SiC, ten of this method's conduction edges were within about 0.8 eV, as often high as low. MgO's was about 3 eV too low, and that of an oxide of Al and Ti 1.5 eV too high. So a change in the barrier for electrons between insulators was no better than predicting none.", "caveats": ["By our own rule, a cell is partly crystallised if its cations' strongest Bragg peak is over half a perfect crystal's. Glassy ones have 0.15 to 0.4 of it, and some lie between.", "The hybrid's gaps of these glasses can miss those of real films by about 2 eV either way. Silica's is 9.9 eV against a measured 8.9 (Afanas'ev and Stesmans, 2000), and MgO's barriers on GaN are 2.3 eV for holes and 0.1 for electrons, against a measured 1.2 and 2.8 (Supardan and colleagues, 2019)."], "against_photoemission": "This very pair wasn't compared. In the check's La₂O₃ on GaN, the barrier for holes is 0.97 eV below one group's measured value. Nitrogen moves the valence edge, and this design may miss by another amount.", "quench_ps": 13.8, "partly_crystallised": false, "strongest_bragg_peak_of_the_cations": 0.168, "barriers_ev": {"electrons": 1.678, "holes": 0.335}, "r2scan_gap_at_one_k_point_ev": 1.931, "largest_force_left_ev_angstrom": 0.102, "structure_from_learned_potential": {"lattice_angstrom": [[9.567, 5.524, 0.0], [-9.567, 5.524, 0.0], [0.0, 0.0, 46.867]], "sites_fractional": [["Ga", 0.0012, 0.4944, 0.5999], ["Ga", 0.1638, 0.8296, 0.5966], ["Ga", 0.9978, 0.9995, 0.5954], ["Ga", 0.1703, 0.3296, 0.5984], ["Ga", 0.3212, 0.656, 0.6], ["Ga", 0.3322, 0.1616, 0.5956], ["Ga", 0.5045, 0.5079, 0.5954], ["Ga", 0.6616, 0.8286, 0.6014], ["Ga", 0.4902, 0.9944, 0.6002], ["Ga", 0.6659, 0.3368, 0.6007], ["Ga", 0.8427, 0.6706, 0.5966], ["Ga", 0.8377, 0.1712, 0.6024], ["N", 0.1606, 0.6622, 0.5842], ["N", 0.3315, 0.9967, 0.5828], ["N", 0.1664, 0.1643, 0.5829], ["N", 0.3326, 0.4971, 0.5845], ["N", 0.4939, 0.8274, 0.587], ["N", 0.499, 0.3342, 0.5858], ["N", 0.6745, 0.6713, 0.5844], ["N", 0.8274, 0.9992, 0.5869], ["N", 0.6638, 0.1654, 0.5879], ["N", 0.8339, 0.4974, 0.5858], ["N", 0.0018, 0.8369, 0.5829], ["N", 0.0037, 0.3298, 0.5853], ["Ga", 0.1658, 0.6656, 0.5431], ["Ga", 0.3335, 0.9991, 0.5421], ["Ga", 0.1667, 0.1669, 0.542], ["Ga", 0.3323, 0.4997, 0.5429], ["Ga", 0.499, 0.8324, 0.5444], ["Ga", 0.5006, 0.3334, 0.5431], ["Ga", 0.6686, 0.6687, 0.5428], ["Ga", 0.8313, 0.0002, 0.5441], ["Ga", 0.6663, 0.1662, 0.5448], ["Ga", 0.8337, 0.4991, 0.5436], ["Ga", 0.0007, 0.8339, 0.5419], ["Ga", 0.0002, 0.3326, 0.5437], ["N", 0.0, 0.5, 0.5296], ["N", 0.1667, 0.8333, 0.5296], ["N", 0.0, 0.0, 0.5296], ["N", 0.1667, 0.3333, 0.5296], ["N", 0.3333, 0.6667, 0.5296], ["N", 0.3333, 0.1667, 0.5296], ["N", 0.5, 0.5, 0.5296], ["N", 0.6667, 0.8333, 0.5296], ["N", 0.5, 0.0, 0.5296], ["N", 0.6667, 0.3333, 0.5296], ["N", 0.8333, 0.6667, 0.5296], ["N", 0.8333, 0.1667, 0.5296], ["Ga", 0.0, 0.5, 0.4878], ["Ga", 0.1667, 0.8333, 0.4878], ["Ga", 0.0, 0.0, 0.4878], ["Ga", 0.1667, 0.3333, 0.4878], ["Ga", 0.3333, 0.6667, 0.4878], ["Ga", 0.3333, 0.1667, 0.4878], ["Ga", 0.5, 0.5, 0.4878], ["Ga", 0.6667, 0.8333, 0.4878], ["Ga", 0.5, 0.0, 0.4878], ["Ga", 0.6667, 0.3333, 0.4878], ["Ga", 0.8333, 0.6667, 0.4878], ["Ga", 0.8333, 0.1667, 0.4878], ["N", 0.1667, 0.6667, 0.4742], ["N", 0.3333, 1.0, 0.4742], ["N", 0.1667, 0.1667, 0.4742], ["N", 0.3333, 0.5, 0.4742], ["N", 0.5, 0.8333, 0.4742], ["N", 0.5, 0.3333, 0.4742], ["N", 0.6667, 0.6667, 0.4742], ["N", 0.8333, 1.0, 0.4742], ["N", 0.6667, 0.1667, 0.4742], ["N", 0.8333, 0.5, 0.4742], ["N", 0.0, 0.8333, 0.4742], ["N", 1.0, 0.3333, 0.4742], ["Ga", 0.1667, 0.6667, 0.4324], ["Ga", 0.3333, 1.0, 0.4324], ["Ga", 0.1667, 0.1667, 0.4324], ["Ga", 0.3333, 0.5, 0.4324], ["Ga", 0.5, 0.8333, 0.4324], ["Ga", 0.5, 0.3333, 0.4324], ["Ga", 0.6667, 0.6667, 0.4324], ["Ga", 0.8333, 1.0, 0.4324], ["Ga", 0.6667, 0.1667, 0.4324], ["Ga", 0.8333, 0.5, 0.4324], ["Ga", 0.0, 0.8333, 0.4324], ["Ga", 1.0, 0.3333, 0.4324], ["N", 0.0, 0.5, 0.4188], ["N", 0.1667, 0.8333, 0.4188], ["N", 0.0, 0.0, 0.4188], ["N", 0.1667, 0.3333, 0.4188], ["N", 0.3333, 0.6667, 0.4188], ["N", 0.3333, 0.1667, 0.4188], ["N", 0.5, 0.5, 0.4188], ["N", 0.6667, 0.8333, 0.4188], ["N", 0.5, 0.0, 0.4188], ["N", 0.6667, 0.3333, 0.4188], ["N", 0.8333, 0.6667, 0.4188], ["N", 0.8333, 0.1667, 0.4188], ["Ga", 0.0, 0.5, 0.377], ["Ga", 0.1667, 0.8333, 0.377], ["Ga", 0.0, 0.0, 0.377], ["Ga", 0.1667, 0.3333, 0.377], ["Ga", 0.3333, 0.6667, 0.377], ["Ga", 0.3333, 0.1667, 0.377], ["Ga", 0.5, 0.5, 0.377], ["Ga", 0.6667, 0.8333, 0.377], ["Ga", 0.5, 0.0, 0.377], ["Ga", 0.6667, 0.3333, 0.377], ["Ga", 0.8333, 0.6667, 0.377], ["Ga", 0.8333, 0.1667, 0.377], ["N", 0.1667, 0.6667, 0.3633], ["N", 0.3333, 1.0, 0.3633], ["N", 0.1667, 0.1667, 0.3633], ["N", 0.3333, 0.5, 0.3633], ["N", 0.5, 0.8333, 0.3633], ["N", 0.5, 0.3333, 0.3633], ["N", 0.6667, 0.6667, 0.3633], ["N", 0.8333, 1.0, 0.3633], ["N", 0.6667, 0.1667, 0.3633], ["N", 0.8333, 0.5, 0.3633], ["N", 0.0, 0.8333, 0.3633], ["N", 1.0, 0.3333, 0.3633], ["H", 0.3333, 1.0, 0.3416], ["H", 0.1667, 0.1667, 0.3416], ["H", 0.3333, 0.5, 0.3416], ["H", 0.5, 0.8333, 0.3416], ["H", 0.6667, 0.6667, 0.3416], ["H", 0.6667, 0.1667, 0.3416], ["H", 0.8333, 0.5, 0.3416], ["H", 0.0, 0.8333, 0.3416], ["H", 1.0, 0.3333, 0.3416], ["Ga", 0.9922, 0.5044, 0.9998], ["Ga", 0.1643, 0.8347, 0.0067], ["Ga", 0.0015, 0.0068, 0.9991], ["Ga", 0.1681, 0.3407, 0.0021], ["Ga", 0.3279, 0.6682, 0.9994], ["Ga", 0.3351, 0.1734, 0.9966], ["Ga", 0.4929, 0.5045, 0.0002], ["Ga", 0.6662, 0.8358, 0.998], ["Ga", 0.5062, 0.0058, 0.0006], ["Ga", 0.6667, 0.3397, 0.0008], ["Ga", 0.8272, 0.6681, 0.0009], ["Ga", 0.8319, 0.1719, 0.0006], ["N", 0.1623, 0.6675, 0.0146], ["N", 0.3345, 0.004, 0.0119], ["N", 0.169, 0.1718, 0.0135], ["N", 0.33, 0.5074, 0.0156], ["N", 0.4986, 0.835, 0.0128], ["N", 0.4973, 0.3353, 0.0127], ["N", 0.6633, 0.6699, 0.0135], ["N", 0.8333, 0.0032, 0.0128], ["N", 0.6662, 0.1738, 0.0145], ["N", 0.8284, 0.5042, 0.0156], ["N", 0.9965, 0.8357, 0.0134], ["N", 0.9981, 0.3385, 0.0133], ["Ga", 0.1665, 0.6648, 0.0563], ["Ga", 0.3355, 0.0028, 0.0555], ["Ga", 0.1675, 0.1674, 0.0551], ["Ga", 0.3333, 0.5011, 0.0562], ["Ga", 0.5001, 0.8327, 0.0548], ["Ga", 0.4995, 0.3335, 0.0548], ["Ga", 0.6658, 0.6671, 0.0552], ["Ga", 0.8331, 1.0, 0.0548], ["Ga", 0.6672, 0.1682, 0.0558], ["Ga", 0.8328, 0.5003, 0.0562], ["Ga", 0.9977, 0.8334, 0.0561], ["Ga", 0.9998, 0.334, 0.0553], ["N", 0.0, 0.5, 0.0691], ["N", 0.1667, 0.8333, 0.0691], ["N", 0.0, 0.0, 0.0691], ["N", 0.1667, 0.3333, 0.0691], ["N", 0.3333, 0.6667, 0.0691], ["N", 0.3333, 0.1667, 0.0691], ["N", 0.5, 0.5, 0.0691], ["N", 0.6667, 0.8333, 0.0691], ["N", 0.5, 0.0, 0.0691], ["N", 0.6667, 0.3333, 0.0691], ["N", 0.8333, 0.6667, 0.0691], ["N", 0.8333, 0.1667, 0.0691], ["Ga", 0.0, 0.5, 0.1108], ["Ga", 0.1667, 0.8333, 0.1108], ["Ga", 0.0, 0.0, 0.1108], ["Ga", 0.1667, 0.3333, 0.1108], ["Ga", 0.3333, 0.6667, 0.1108], ["Ga", 0.3333, 0.1667, 0.1108], ["Ga", 0.5, 0.5, 0.1108], ["Ga", 0.6667, 0.8333, 0.1108], ["Ga", 0.5, 0.0, 0.1108], ["Ga", 0.6667, 0.3333, 0.1108], ["Ga", 0.8333, 0.6667, 0.1108], ["Ga", 0.8333, 0.1667, 0.1108], ["N", 0.1667, 0.6667, 0.1245], ["N", 0.3333, 1.0, 0.1245], ["N", 0.1667, 0.1667, 0.1245], ["N", 0.3333, 0.5, 0.1245], ["N", 0.5, 0.8333, 0.1245], ["N", 0.5, 0.3333, 0.1245], ["N", 0.6667, 0.6667, 0.1245], ["N", 0.8333, 1.0, 0.1245], ["N", 0.6667, 0.1667, 0.1245], ["N", 0.8333, 0.5, 0.1245], ["N", 0.0, 0.8333, 0.1245], ["N", 1.0, 0.3333, 0.1245], ["Ga", 0.1667, 0.6667, 0.1662], ["Ga", 0.3333, 1.0, 0.1662], ["Ga", 0.1667, 0.1667, 0.1662], ["Ga", 0.3333, 0.5, 0.1662], ["Ga", 0.5, 0.8333, 0.1662], ["Ga", 0.5, 0.3333, 0.1662], ["Ga", 0.6667, 0.6667, 0.1662], ["Ga", 0.8333, 1.0, 0.1662], ["Ga", 0.6667, 0.1667, 0.1662], ["Ga", 0.8333, 0.5, 0.1662], ["Ga", 0.0, 0.8333, 0.1662], ["Ga", 1.0, 0.3333, 0.1662], ["N", 0.0, 0.5, 0.1799], ["N", 0.1667, 0.8333, 0.1799], ["N", 0.0, 0.0, 0.1799], ["N", 0.1667, 0.3333, 0.1799], ["N", 0.3333, 0.6667, 0.1799], ["N", 0.3333, 0.1667, 0.1799], ["N", 0.5, 0.5, 0.1799], ["N", 0.6667, 0.8333, 0.1799], ["N", 0.5, 0.0, 0.1799], ["N", 0.6667, 0.3333, 0.1799], ["N", 0.8333, 0.6667, 0.1799], ["N", 0.8333, 0.1667, 0.1799], ["Ga", 0.0, 0.5, 0.2217], ["Ga", 0.1667, 0.8333, 0.2217], ["Ga", 0.0, 0.0, 0.2217], ["Ga", 0.1667, 0.3333, 0.2217], ["Ga", 0.3333, 0.6667, 0.2217], ["Ga", 0.3333, 0.1667, 0.2217], ["Ga", 0.5, 0.5, 0.2217], ["Ga", 0.6667, 0.8333, 0.2217], ["Ga", 0.5, 0.0, 0.2217], ["Ga", 0.6667, 0.3333, 0.2217], ["Ga", 0.8333, 0.6667, 0.2217], ["Ga", 0.8333, 0.1667, 0.2217], ["N", 0.1667, 0.6667, 0.2353], ["N", 0.3333, 1.0, 0.2353], ["N", 0.1667, 0.1667, 0.2353], ["N", 0.3333, 0.5, 0.2353], ["N", 0.5, 0.8333, 0.2353], ["N", 0.5, 0.3333, 0.2353], ["N", 0.6667, 0.6667, 0.2353], ["N", 0.8333, 1.0, 0.2353], ["N", 0.6667, 0.1667, 0.2353], ["N", 0.8333, 0.5, 0.2353], ["N", 0.0, 0.8333, 0.2353], ["N", 1.0, 0.3333, 0.2353], ["H", 0.3333, 1.0, 0.2571], ["H", 0.1667, 0.1667, 0.2571], ["H", 0.3333, 0.5, 0.2571], ["H", 0.5, 0.8333, 0.2571], ["H", 0.6667, 0.6667, 0.2571], ["H", 0.6667, 0.1667, 0.2571], ["H", 0.8333, 0.5, 0.2571], ["H", 0.0, 0.8333, 0.2571], ["H", 1.0, 0.3333, 0.2571], ["O", 0.4692, 0.4575, 0.7753], ["O", 0.6571, 0.6302, 0.6772], ["La", 0.6092, 0.9761, 0.7382], ["O", 0.5244, 0.9074, 0.7864], ["N", 0.2931, 0.118, 0.6384], ["La", 0.4124, 0.7848, 0.6692], ["B", 0.3717, 0.0675, 0.8336], ["O", 0.2979, 0.6778, 0.9606], ["N", 0.0408, 0.7074, 0.7472], ["O", 0.8814, 0.352, 0.6831], ["La", 0.0641, 0.7618, 0.8007], ["N", 0.8128, 0.7148, 0.7526], ["O", 0.3127, 0.4495, 0.9203], ["N", 0.6571, 0.6368, 0.897], ["B", 0.8479, 0.8507, 0.7433], ["La", 0.2226, 0.9917, 0.9005], ["B", 0.6301, 0.7297, 0.8804], ["B", 0.5419, 0.2187, 0.7195], ["O", 0.4065, 0.2848, 0.8808], ["O", 0.0327, 0.0325, 0.6363], ["O", 0.4058, 0.6108, 0.8315], ["O", 0.6761, 0.8387, 0.9587], ["O", 0.2837, 0.7481, 0.7977], ["O", 0.8016, 0.3774, 0.7787], ["O", 0.1981, 0.2371, 0.7954], ["N", 0.8017, 0.4984, 0.7342], ["B", 0.8912, 0.6437, 0.7451], ["N", 0.5957, 0.2571, 0.7483], ["La", 0.4805, 0.8118, 0.9311], ["N", 0.2864, 0.5446, 0.7363], ["La", 0.0522, 0.5014, 0.7244], ["N", 0.0562, 0.0869, 0.89], ["La", 0.8439, 0.9481, 0.6725], ["O", 0.4697, 0.0798, 0.7114], ["B", 0.9203, 0.3388, 0.6545], ["N", 0.1665, 0.8541, 0.6375], ["La", 0.5819, 0.5368, 0.7327], ["O", 0.6787, 0.0579, 0.9203], ["O", 0.9461, 0.9311, 0.7226], ["La", 0.7455, 0.7819, 0.8032], ["O", 0.552, 0.0236, 0.9618], ["B", 0.028, 0.1812, 0.8992], ["O", 0.2051, 0.5891, 0.8823], ["La", 0.5394, 0.4194, 0.9271], ["B", 0.1453, 0.571, 0.6526], ["B", 0.1749, 0.0893, 0.9558], ["N", 0.4974, 0.1951, 0.8419], ["La", 0.2778, 0.4967, 0.793], ["N", 0.8518, 0.2004, 0.6425], ["O", 0.9048, 0.7066, 0.6353], ["La", 0.3722, 0.7968, 0.8547], ["O", 0.3565, 0.8901, 0.8972], ["O", 0.6431, 0.0078, 0.8565], ["La", 0.0672, 0.0941, 0.836], ["La", 0.7647, 0.2303, 0.8871], ["O", 0.6474, 0.3566, 0.8796], ["O", 0.8267, 0.1801, 0.7695], ["O", 0.575, 0.3184, 0.698], ["O", 0.1879, 0.3745, 0.9628], ["B", 0.2984, 0.9846, 0.6403], ["O", 0.8133, 0.0186, 0.8249], ["N", 0.004, 0.4773, 0.6405], ["O", 0.9956, 0.934, 0.7991], ["La", 0.1757, 0.9034, 0.719], ["B", 0.8282, 0.5192, 0.9594], ["La", 0.1061, 0.499, 0.9317], ["B", 0.8914, 0.3211, 0.7746], ["B", 0.728, 0.9507, 0.8488], ["O", 0.96, 0.4981, 0.8863], ["N", 0.3912, 0.0021, 0.8079], ["N", 0.3147, 0.1586, 0.9543], ["N", 0.6531, 0.8, 0.6422], ["O", 0.67, 0.9839, 0.691], ["N", 0.1221, 0.3517, 0.8395], ["La", 0.8503, 0.8483, 0.9276], ["B", 0.3934, 0.8813, 0.796], ["O", 0.1526, 0.6202, 0.6808], ["O", 0.2256, 0.0825, 0.7482], ["O", 0.8114, 0.6386, 0.9597], ["N", 0.4548, 0.5001, 0.9618], ["O", 0.0079, 0.8137, 0.6781], ["La", 0.8438, 0.6269, 0.8694], ["B", 0.7311, 0.3799, 0.7527], ["O", 0.3582, 0.4035, 0.7069], ["N", 0.2754, 0.6135, 0.6386], ["O", 0.1211, 0.3079, 0.7231], ["O", 0.8681, 0.3053, 0.8384], ["B", 0.6848, 0.0885, 0.9492], ["N", 0.037, 0.0079, 0.9591], ["La", 0.8251, 0.5364, 0.6731], ["O", 0.0312, 0.4038, 0.7747], ["B", 0.6171, 0.6623, 0.6511], ["O", 0.6984, 0.3903, 0.9605], ["O", 0.7871, 0.919, 0.7574], ["O", 0.2408, 0.0104, 0.8466], ["B", 0.1705, 0.138, 0.6377], ["O", 0.3602, 0.7905, 0.7233], ["O", 0.8093, 0.1722, 0.9616], ["B", 0.3205, 0.4419, 0.9501], ["La", 0.4272, 0.3494, 0.6638], ["La", 0.3392, 0.469, 0.8711], ["O", 0.2043, 0.2776, 0.6367], ["La", 0.6387, 0.1577, 0.6664], ["B", 0.0316, 0.8011, 0.6497], ["O", 0.4994, 0.7242, 0.8846], ["N", 0.7289, 0.8307, 0.8596], ["O", 0.9891, 0.2705, 0.9053], ["O", 0.532, 0.728, 0.7288], ["B", 0.3913, 0.6856, 0.73], ["B", 0.514, 0.2795, 0.8669], ["B", 0.0842, 0.5824, 0.8719], ["La", 0.6597, 0.1327, 0.8111], ["B", 0.9971, 0.335, 0.8386], ["O", 0.0008, 0.8015, 0.9003], ["B", 0.2575, 0.4158, 0.7219], ["La", 0.0334, 0.1284, 0.7584], ["N", 0.9591, 0.5273, 0.9612], ["La", 0.3888, 0.2188, 0.7809], ["O", 0.0943, 0.6685, 0.8498], ["O", 0.8448, 0.6616, 0.8207], ["O", 0.657, 0.3597, 0.6407], ["O", 0.5283, 0.5426, 0.635], ["N", 0.4318, 0.9859, 0.6402]]}, "structure_after_r2scan": {"lattice_angstrom": [[9.567, 5.524, 0.0], [-9.567, 5.524, 0.0], [0.0, 0.0, 46.867]], "sites_fractional": [["Ga", 0.0036, 0.4944, 0.5999], ["Ga", 0.1665, 0.8297, 0.5966], ["Ga", 0.9998, 0.9994, 0.5956], ["Ga", 0.1725, 0.3295, 0.5986], ["Ga", 0.3234, 0.657, 0.6003], ["Ga", 0.3346, 0.1613, 0.5959], ["Ga", 0.5057, 0.5075, 0.5952], ["Ga", 0.6641, 0.8275, 0.6017], ["Ga", 0.4925, 0.9943, 0.6005], ["Ga", 0.6687, 0.337, 0.6008], ["Ga", 0.845, 0.6702, 0.5968], ["Ga", 0.8402, 0.1714, 0.6023], ["N", 0.1626, 0.6624, 0.5841], ["N", 0.3339, 0.9968, 0.5829], ["N", 0.1686, 0.164, 0.583], ["N", 0.334, 0.4975, 0.5844], ["N", 0.4968, 0.8276, 0.587], ["N", 0.501, 0.3341, 0.5857], ["N", 0.6767, 0.6706, 0.5843], ["N", 0.8297, 0.9986, 0.5869], ["N", 0.6659, 0.1656, 0.5877], ["N", 0.8364, 0.4976, 0.5856], ["N", 0.004, 0.837, 0.5829], ["N", 0.0063, 0.3301, 0.5851], ["Ga", 0.166, 0.6656, 0.5432], ["Ga", 0.3338, 0.9992, 0.5423], ["Ga", 0.1669, 0.1669, 0.5422], ["Ga", 0.3322, 0.4998, 0.5431], ["Ga", 0.4993, 0.8326, 0.5446], ["Ga", 0.5008, 0.3333, 0.5433], ["Ga", 0.669, 0.6688, 0.543], ["Ga", 0.8315, 0.0001, 0.5443], ["Ga", 0.6664, 0.1662, 0.5449], ["Ga", 0.834, 0.4991, 0.5437], ["Ga", 0.0008, 0.834, 0.5421], ["Ga", 0.0007, 0.3327, 0.5437], ["N", 0.0, 0.5, 0.5296], ["N", 0.1667, 0.8333, 0.5296], ["N", 0.0, 0.0, 0.5296], ["N", 0.1667, 0.3333, 0.5296], ["N", 0.3333, 0.6667, 0.5296], ["N", 0.3333, 0.1667, 0.5296], ["N", 0.5, 0.5, 0.5296], ["N", 0.6667, 0.8333, 0.5296], ["N", 0.5, 0.0, 0.5296], ["N", 0.6667, 0.3333, 0.5296], ["N", 0.8333, 0.6667, 0.5296], ["N", 0.8333, 0.1667, 0.5296], ["Ga", 0.0, 0.5, 0.4878], ["Ga", 0.1667, 0.8333, 0.4878], ["Ga", 0.0, 0.0, 0.4878], ["Ga", 0.1667, 0.3333, 0.4878], ["Ga", 0.3333, 0.6667, 0.4878], ["Ga", 0.3333, 0.1667, 0.4878], ["Ga", 0.5, 0.5, 0.4878], ["Ga", 0.6667, 0.8333, 0.4878], ["Ga", 0.5, 0.0, 0.4878], ["Ga", 0.6667, 0.3333, 0.4878], ["Ga", 0.8333, 0.6667, 0.4878], ["Ga", 0.8333, 0.1667, 0.4878], ["N", 0.1667, 0.6667, 0.4742], ["N", 0.3333, 1.0, 0.4742], ["N", 0.1667, 0.1667, 0.4742], ["N", 0.3333, 0.5, 0.4742], ["N", 0.5, 0.8333, 0.4742], ["N", 0.5, 0.3333, 0.4742], ["N", 0.6667, 0.6667, 0.4742], ["N", 0.8333, 1.0, 0.4742], ["N", 0.6667, 0.1667, 0.4742], ["N", 0.8333, 0.5, 0.4742], ["N", 0.0, 0.8333, 0.4742], ["N", 1.0, 0.3333, 0.4742], ["Ga", 0.1667, 0.6667, 0.4324], ["Ga", 0.3333, 1.0, 0.4324], ["Ga", 0.1667, 0.1667, 0.4324], ["Ga", 0.3333, 0.5, 0.4324], ["Ga", 0.5, 0.8333, 0.4324], ["Ga", 0.5, 0.3333, 0.4324], ["Ga", 0.6667, 0.6667, 0.4324], ["Ga", 0.8333, 1.0, 0.4324], ["Ga", 0.6667, 0.1667, 0.4324], ["Ga", 0.8333, 0.5, 0.4324], ["Ga", 0.0, 0.8333, 0.4324], ["Ga", 1.0, 0.3333, 0.4324], ["N", 0.0, 0.5, 0.4188], ["N", 0.1667, 0.8333, 0.4188], ["N", 0.0, 0.0, 0.4188], ["N", 0.1667, 0.3333, 0.4188], ["N", 0.3333, 0.6667, 0.4188], ["N", 0.3333, 0.1667, 0.4188], ["N", 0.5, 0.5, 0.4188], ["N", 0.6667, 0.8333, 0.4188], ["N", 0.5, 0.0, 0.4188], ["N", 0.6667, 0.3333, 0.4188], ["N", 0.8333, 0.6667, 0.4188], ["N", 0.8333, 0.1667, 0.4188], ["Ga", 0.0, 0.5, 0.377], ["Ga", 0.1667, 0.8333, 0.377], ["Ga", 0.0, 0.0, 0.377], ["Ga", 0.1667, 0.3333, 0.377], ["Ga", 0.3333, 0.6667, 0.377], ["Ga", 0.3333, 0.1667, 0.377], ["Ga", 0.5, 0.5, 0.377], ["Ga", 0.6667, 0.8333, 0.377], ["Ga", 0.5, 0.0, 0.377], ["Ga", 0.6667, 0.3333, 0.377], ["Ga", 0.8333, 0.6667, 0.377], ["Ga", 0.8333, 0.1667, 0.377], ["N", 0.1667, 0.6667, 0.3633], ["N", 0.3333, 1.0, 0.3633], ["N", 0.1667, 0.1667, 0.3633], ["N", 0.3333, 0.5, 0.3633], ["N", 0.5, 0.8333, 0.3633], ["N", 0.5, 0.3333, 0.3633], ["N", 0.6667, 0.6667, 0.3633], ["N", 0.8333, 1.0, 0.3633], ["N", 0.6667, 0.1667, 0.3633], ["N", 0.8333, 0.5, 0.3633], ["N", 0.0, 0.8333, 0.3633], ["N", 1.0, 0.3333, 0.3633], ["H", 0.3333, 1.0, 0.3416], ["H", 0.1667, 0.1667, 0.3416], ["H", 0.3333, 0.5, 0.3416], ["H", 0.5, 0.8333, 0.3416], ["H", 0.6667, 0.6667, 0.3416], ["H", 0.6667, 0.1667, 0.3416], ["H", 0.8333, 0.5, 0.3416], ["H", 0.0, 0.8333, 0.3416], ["H", 1.0, 0.3333, 0.3416], ["Ga", 0.9939, 0.5026, 0.9997], ["Ga", 0.1647, 0.8327, 0.0061], ["Ga", 0.0023, 0.0045, 0.9987], ["Ga", 0.1695, 0.3386, 0.002], ["Ga", 0.329, 0.6665, 0.999], ["Ga", 0.336, 0.171, 0.9967], ["Ga", 0.4943, 0.5023, 0.9996], ["Ga", 0.6677, 0.8338, 0.9975], ["Ga", 0.507, 0.0036, 0.0004], ["Ga", 0.6679, 0.338, 0.0007], ["Ga", 0.8282, 0.6662, 0.0009], ["Ga", 0.8324, 0.1697, 0.0003], ["N", 0.1636, 0.6662, 0.0145], ["N", 0.3355, 0.0018, 0.0122], ["N", 0.1696, 0.1696, 0.0136], ["N", 0.3316, 0.506, 0.0155], ["N", 0.5001, 0.8331, 0.0127], ["N", 0.4985, 0.3332, 0.0129], ["N", 0.6643, 0.6681, 0.0134], ["N", 0.8346, 0.0017, 0.0127], ["N", 0.6671, 0.1722, 0.0145], ["N", 0.8301, 0.5028, 0.0156], ["N", 0.9972, 0.8338, 0.0136], ["N", 0.9991, 0.3364, 0.0133], ["Ga", 0.1666, 0.6649, 0.056], ["Ga", 0.3355, 0.0024, 0.0553], ["Ga", 0.1674, 0.1672, 0.055], ["Ga", 0.3335, 0.5012, 0.0559], ["Ga", 0.5003, 0.8324, 0.0546], ["Ga", 0.4996, 0.3333, 0.0547], ["Ga", 0.6657, 0.6669, 0.0549], ["Ga", 0.8332, 0.9998, 0.0546], ["Ga", 0.6671, 0.1681, 0.0557], ["Ga", 0.8328, 0.5002, 0.0561], ["Ga", 0.9979, 0.8332, 0.0559], ["Ga", 0.9998, 0.3337, 0.0551], ["N", 0.0, 0.5, 0.0691], ["N", 0.1667, 0.8333, 0.0691], ["N", 0.0, 0.0, 0.0691], ["N", 0.1667, 0.3333, 0.0691], ["N", 0.3333, 0.6667, 0.0691], ["N", 0.3333, 0.1667, 0.0691], ["N", 0.5, 0.5, 0.0691], ["N", 0.6667, 0.8333, 0.0691], ["N", 0.5, 0.0, 0.0691], ["N", 0.6667, 0.3333, 0.0691], ["N", 0.8333, 0.6667, 0.0691], ["N", 0.8333, 0.1667, 0.0691], ["Ga", 0.0, 0.5, 0.1108], ["Ga", 0.1667, 0.8333, 0.1108], ["Ga", 0.0, 0.0, 0.1108], ["Ga", 0.1667, 0.3333, 0.1108], ["Ga", 0.3333, 0.6667, 0.1108], ["Ga", 0.3333, 0.1667, 0.1108], ["Ga", 0.5, 0.5, 0.1108], ["Ga", 0.6667, 0.8333, 0.1108], ["Ga", 0.5, 0.0, 0.1108], ["Ga", 0.6667, 0.3333, 0.1108], ["Ga", 0.8333, 0.6667, 0.1108], ["Ga", 0.8333, 0.1667, 0.1108], ["N", 0.1667, 0.6667, 0.1245], ["N", 0.3333, 1.0, 0.1245], ["N", 0.1667, 0.1667, 0.1245], ["N", 0.3333, 0.5, 0.1245], ["N", 0.5, 0.8333, 0.1245], ["N", 0.5, 0.3333, 0.1245], ["N", 0.6667, 0.6667, 0.1245], ["N", 0.8333, 1.0, 0.1245], ["N", 0.6667, 0.1667, 0.1245], ["N", 0.8333, 0.5, 0.1245], ["N", 0.0, 0.8333, 0.1245], ["N", 1.0, 0.3333, 0.1245], ["Ga", 0.1667, 0.6667, 0.1662], ["Ga", 0.3333, 1.0, 0.1662], ["Ga", 0.1667, 0.1667, 0.1662], ["Ga", 0.3333, 0.5, 0.1662], ["Ga", 0.5, 0.8333, 0.1662], ["Ga", 0.5, 0.3333, 0.1662], ["Ga", 0.6667, 0.6667, 0.1662], ["Ga", 0.8333, 1.0, 0.1662], ["Ga", 0.6667, 0.1667, 0.1662], ["Ga", 0.8333, 0.5, 0.1662], ["Ga", 0.0, 0.8333, 0.1662], ["Ga", 1.0, 0.3333, 0.1662], ["N", 0.0, 0.5, 0.1799], ["N", 0.1667, 0.8333, 0.1799], ["N", 0.0, 0.0, 0.1799], ["N", 0.1667, 0.3333, 0.1799], ["N", 0.3333, 0.6667, 0.1799], ["N", 0.3333, 0.1667, 0.1799], ["N", 0.5, 0.5, 0.1799], ["N", 0.6667, 0.8333, 0.1799], ["N", 0.5, 0.0, 0.1799], ["N", 0.6667, 0.3333, 0.1799], ["N", 0.8333, 0.6667, 0.1799], ["N", 0.8333, 0.1667, 0.1799], ["Ga", 0.0, 0.5, 0.2217], ["Ga", 0.1667, 0.8333, 0.2217], ["Ga", 0.0, 0.0, 0.2217], ["Ga", 0.1667, 0.3333, 0.2217], ["Ga", 0.3333, 0.6667, 0.2217], ["Ga", 0.3333, 0.1667, 0.2217], ["Ga", 0.5, 0.5, 0.2217], ["Ga", 0.6667, 0.8333, 0.2217], ["Ga", 0.5, 0.0, 0.2217], ["Ga", 0.6667, 0.3333, 0.2217], ["Ga", 0.8333, 0.6667, 0.2217], ["Ga", 0.8333, 0.1667, 0.2217], ["N", 0.1667, 0.6667, 0.2353], ["N", 0.3333, 1.0, 0.2353], ["N", 0.1667, 0.1667, 0.2353], ["N", 0.3333, 0.5, 0.2353], ["N", 0.5, 0.8333, 0.2353], ["N", 0.5, 0.3333, 0.2353], ["N", 0.6667, 0.6667, 0.2353], ["N", 0.8333, 1.0, 0.2353], ["N", 0.6667, 0.1667, 0.2353], ["N", 0.8333, 0.5, 0.2353], ["N", 0.0, 0.8333, 0.2353], ["N", 1.0, 0.3333, 0.2353], ["H", 0.3333, 1.0, 0.2571], ["H", 0.1667, 0.1667, 0.2571], ["H", 0.3333, 0.5, 0.2571], ["H", 0.5, 0.8333, 0.2571], ["H", 0.6667, 0.6667, 0.2571], ["H", 0.6667, 0.1667, 0.2571], ["H", 0.8333, 0.5, 0.2571], ["H", 0.0, 0.8333, 0.2571], ["H", 1.0, 0.3333, 0.2571], ["O", 0.475, 0.4545, 0.775], ["O", 0.6577, 0.6202, 0.6762], ["La", 0.6101, 0.9672, 0.7383], ["O", 0.5249, 0.8924, 0.7859], ["N", 0.2958, 0.1177, 0.6382], ["La", 0.4195, 0.7834, 0.6704], ["B", 0.3727, 0.054, 0.8329], ["O", 0.2985, 0.6717, 0.9604], ["N", 0.0421, 0.6991, 0.7466], ["O", 0.888, 0.3498, 0.683], ["La", 0.067, 0.7519, 0.8001], ["N", 0.814, 0.7077, 0.7511], ["O", 0.3117, 0.4367, 0.9203], ["N", 0.659, 0.6237, 0.8968], ["B", 0.8474, 0.8433, 0.7419], ["La", 0.2218, 0.9783, 0.8993], ["B", 0.63, 0.7156, 0.88], ["B", 0.544, 0.2107, 0.7194], ["O", 0.4057, 0.27, 0.8806], ["O", 0.0358, 0.0327, 0.6362], ["O", 0.4036, 0.5962, 0.8318], ["O", 0.6783, 0.8339, 0.9584], ["O", 0.2842, 0.7351, 0.7977], ["O", 0.813, 0.3735, 0.7763], ["O", 0.2044, 0.2279, 0.795], ["N", 0.8031, 0.4929, 0.7325], ["B", 0.893, 0.6374, 0.7439], ["N", 0.5994, 0.2511, 0.7479], ["La", 0.4805, 0.8032, 0.9302], ["N", 0.288, 0.5347, 0.7359], ["La", 0.0559, 0.4947, 0.7248], ["N", 0.0586, 0.0761, 0.8895], ["La", 0.85, 0.9474, 0.673], ["O", 0.4749, 0.0717, 0.7113], ["B", 0.9248, 0.3379, 0.6543], ["N", 0.1685, 0.8539, 0.6372], ["La", 0.5812, 0.5278, 0.732], ["O", 0.6775, 0.0509, 0.9204], ["O", 0.9451, 0.9262, 0.7214], ["La", 0.7482, 0.7708, 0.8021], ["O", 0.5509, 0.017, 0.9618], ["B", 0.0273, 0.1677, 0.8991], ["O", 0.2033, 0.5742, 0.8827], ["La", 0.5399, 0.4091, 0.9264], ["B", 0.147, 0.5736, 0.6528], ["B", 0.1758, 0.0809, 0.9561], ["N", 0.4974, 0.1817, 0.8414], ["La", 0.28, 0.4833, 0.7926], ["N", 0.8553, 0.1998, 0.6422], ["O", 0.9067, 0.7048, 0.6352], ["La", 0.3727, 0.7821, 0.8542], ["O", 0.356, 0.8764, 0.8969], ["O", 0.6426, 0.9933, 0.8559], ["La", 0.0676, 0.0813, 0.8355], ["La", 0.7657, 0.2169, 0.8856], ["O", 0.6462, 0.3411, 0.8798], ["O", 0.8223, 0.1658, 0.7687], ["O", 0.5749, 0.3093, 0.6975], ["O", 0.1887, 0.3676, 0.963], ["B", 0.3006, 0.9837, 0.6402], ["O", 0.8148, 0.0053, 0.8249], ["N", 0.0076, 0.4767, 0.6403], ["O", 0.9974, 0.9241, 0.7984], ["La", 0.1814, 0.8941, 0.7184], ["B", 0.8305, 0.5157, 0.9596], ["La", 0.1047, 0.4872, 0.9314], ["B", 0.8933, 0.3072, 0.7734], ["B", 0.7277, 0.9362, 0.8484], ["O", 0.9579, 0.4824, 0.8863], ["N", 0.3951, 0.9904, 0.8072], ["N", 0.3156, 0.1526, 0.955], ["N", 0.6589, 0.7977, 0.6424], ["O", 0.6777, 0.9846, 0.6911], ["N", 0.1216, 0.3353, 0.8396], ["La", 0.8511, 0.8396, 0.9262], ["B", 0.3948, 0.8677, 0.7955], ["O", 0.1521, 0.619, 0.6811], ["O", 0.2299, 0.0736, 0.7479], ["O", 0.8152, 0.6359, 0.9602], ["N", 0.456, 0.4917, 0.9614], ["O", 0.0105, 0.8074, 0.678], ["La", 0.8419, 0.6108, 0.8684], ["B", 0.7363, 0.374, 0.7511], ["O", 0.3589, 0.3957, 0.7054], ["N", 0.2785, 0.6212, 0.6388], ["O", 0.1234, 0.2977, 0.7225], ["O", 0.8703, 0.2966, 0.8367], ["B", 0.6835, 0.082, 0.9491], ["N", 0.0374, 0.9985, 0.959], ["La", 0.8323, 0.5357, 0.6739], ["O", 0.0344, 0.3829, 0.7738], ["B", 0.6194, 0.6585, 0.6507], ["O", 0.6999, 0.3875, 0.9608], ["O", 0.7864, 0.9098, 0.7564], ["O", 0.2412, 0.9946, 0.8458], ["B", 0.1739, 0.1387, 0.6375], ["O", 0.3568, 0.7811, 0.7239], ["O", 0.8077, 0.1667, 0.9617], ["B", 0.3209, 0.4321, 0.9499], ["La", 0.4358, 0.3485, 0.6633], ["La", 0.3359, 0.4532, 0.871], ["O", 0.2083, 0.278, 0.6364], ["La", 0.6435, 0.1563, 0.6667], ["B", 0.034, 0.7984, 0.6495], ["O", 0.4998, 0.7099, 0.8848], ["N", 0.7287, 0.8163, 0.8594], ["O", 0.986, 0.2543, 0.9061], ["O", 0.5302, 0.72, 0.7254], ["B", 0.3903, 0.6764, 0.7292], ["B", 0.5131, 0.2639, 0.8667], ["B", 0.0826, 0.5668, 0.8718], ["La", 0.6608, 0.1198, 0.8106], ["B", 0.9982, 0.3223, 0.8374], ["O", 0.9989, 0.7898, 0.8994], ["B", 0.2589, 0.4066, 0.7212], ["La", 0.0364, 0.1189, 0.7583], ["N", 0.9608, 0.5223, 0.9611], ["La", 0.3947, 0.212, 0.7805], ["O", 0.0925, 0.6513, 0.8495], ["O", 0.8472, 0.6512, 0.82], ["O", 0.6621, 0.3608, 0.6404], ["O", 0.5253, 0.5417, 0.6344], ["N", 0.4349, 0.9865, 0.6402]]}, "definitions": "The barrier for holes is the channel's valence edge less the insulator's, and that for electrons is the insulator's conduction edge less the channel's. By our own rule, the glass's valence edge passes over one filled level for every 20 anions, which in oxides usually puts it 0.2 to 0.7 eV under the highest, and with nitrogen can put it further. Its conduction edge passes over up to as many empty levels that are spread over fewer than ten atoms.", "run_times": ["r²SCAN and HSE06 on the channel's crystal (4 atoms): 11 s on 16 vCPUs (Intel Xeon).", "melt, quench and vibrations of the glass with PET-MAD, 6 runs (106 atoms): 2,447 to 2,637 s each on 4 vCPUs (AMD EPYC).", "r²SCAN relaxation of the glass in the DFT code, 6 runs (106 atoms): 281 to 1,489 s each on 16 vCPUs (AMD EPYC, Intel Xeon).", "levels of the glass in the DFT code, once with HSE06 and twice with dielectric-dependent PBE0, 6 runs (106 atoms): 204 to 820 s each on 16 vCPUs (AMD EPYC, Intel Xeon).", "melt and quench of the insulator on the channel with PET-MAD, 10 runs (291 atoms): 855 to 1,903 s each on 16 vCPUs (AMD EPYC, Intel Xeon).", "r²SCAN relaxation of the stack in the DFT code, 10 runs (381 atoms): 616 to 1,017 s each on 16 vCPUs (AMD EPYC, Intel Xeon)."]}